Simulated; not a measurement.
{"formula": "Mn2Sn(PO4)3", "space_group": "R-3c", "property": "orbital make-up of the electronic states", "method": {"name": "r²SCAN+U (U = 1.7 eV on Mn), with Löwdin's projections of the states", "program": "our DFT code", "known_error": "In our tests on eleven compounds of Cr to Ni, VASP's U, which acts on other orbitals than our DFT code's, gave the d states 1 to 9 points more of the valence edge, in one made the lowest empty state another band's, and moved the d states' centre up by up to 0.4 eV and the anion's p down by up to 0.6 in the five where those were compared, while another choice of orbitals often changes a share by 10 to 60% of itself."}, "notes": ["Our DFT code projects the states on free atoms' orbitals, made orthogonal by Löwdin's method, and our own script averages over energy, so counts and shares are approximate.", "A shell's centre is the mean energy of the middle 80% of its filled states, over all its element's atoms, and its marks are the means around their 10% and 90% points. Its count includes its share of the bonds, so a formally empty shell has one too.", "Energies are from the Fermi level, and states are counted down to −12 eV, or −17 for Sn 5s. A shell may have gaps between its marks, so its centre is a mean and needn't be a level. Weight in a distant band can pull a mark far out, and the centre too.", "The U lowers the filled states of the shell that it acts on and raises the empty ones, so these figures depend on its size.", "Densities of states are of both spins, and are converged to about 5%, except beside narrow peaks and in dips. Those at the Fermi level are averaged over about 0.1 eV, so beside a steep edge they take in its tail.", "The rest of the states lies in shells that aren't named, such as most elements' outer s, or in no orbital, as between the atoms. Most metals' empty p shells aren't projected on, so their neighbours' counts and shares take in part of that weight.", "These states are calculated without spin–orbit coupling, which would split Sn 5p.", "The remaining notes are on the crystal's structure and ground state.", "r²SCAN+U can choose the wrong magnetic order, or give one to a crystal that really has none."], "caution": "Some of these results are doubtful; see the notes after them.", "structure": {"cell": {"a": 8.71, "c": 20.425}, "sites": [["Mn", "12c", 0, 0, 0.1511], ["Sn", "6b", 0, 0, 0], ["P", "18e", 0.3027, 0, 0.25], ["O", "36f", 0.0012, 0.1716, 0.9277], ["O", "36f", 0.0107, 0.2147, 0.3116]], "relaxed_in": "r²SCAN+U (U = 1.7 eV on Mn)", "starting_structure": "a calculated one from the Alexandria database"}, "values": {"filled_shells": {"Mn 3d": {"electrons_per_atom": 5.0, "centre_eV": -3.19, "lower_mark_eV": -6.3, "upper_mark_eV": -0.7}, "Sn 5s": {"electrons_per_atom": 0.7, "centre_eV": -9.54, "lower_mark_eV": -11.5, "upper_mark_eV": -5.0}, "Sn 5p": {"electrons_per_atom": 0.9, "centre_eV": -7.34, "lower_mark_eV": -10.4, "upper_mark_eV": -4.1}, "P 3p": {"electrons_per_atom": 1.1, "centre_eV": -6.58, "lower_mark_eV": -8.6, "upper_mark_eV": -3.6}, "O 2p": {"electrons_per_atom": 5.1, "centre_eV": -4.48, "lower_mark_eV": -8.2, "upper_mark_eV": -1.9}}, "states_at_the_fermi_level_per_eV_per_atom": 0.16, "mean_states_per_eV_per_atom_in_ranges_from_the_fermi_level": {"−1.5 to 0 eV": 0.15, "−0.3 to 0 eV": 0.17, "0 to 0.3 eV": 0.18, "0 to 1.5 eV": 0.037}, "shares_at_the_fermi_level_percent": {"Mn 3d": 55, "O 2p": 38, "P 3p": 1, "the rest": 6}, "states_at_the_fermi_level_per_eV_per_atom_of_its_element": {"Mn 3d": 0.78, "Sn 5s": 0.007, "Sn 5p": 0.011, "P 3p": 0.011, "O 2p": 0.091}}, "ground_state": {"method": "r²SCAN+U", "program": "our DFT code", "energy_above_hull_meV_per_atom": 112, "magnetic_order": "ferromagnetic", "kind_of_order_is_decided_in_this_method": false}, "notes_on_the_results": {"notes": ["What a shell has below the lowest energy that is counted, as in the 2s bands of N, O and F, is left out, so its count can be short. That limit may run through a band here, so the marks and centres of Sn 5p may depend on it.", "Within 1.5 eV of the Fermi level the density of states, per eV and atom and averaged over about 0.1 eV, is highest (0.44) at the lower end of that range. Unaveraged, it is under 0.002, as in a gap or a very light band, from about +0.27 to +1.62 eV.", "The remaining notes are on the crystal's structure and ground state.", "A distortion to a lower symmetry strains the crystal by up to 1.4% and shifts atoms by up to 0.07 Å, which is averaged out in the structure that is given.", "The electrons with a U may settle in several states, and this is the lowest that a search found in this cell.", "The ground state's Fermi level lies about 0.3 eV below a gap of about 1.3 eV, with 2 holes between them for every 36 atoms.", "The crystal comes out as a metal with its U, which suits insulators: a U favours moments, and an order of charges or orbitals that would open a gap can be missed."]}, "run_times": {"this_property": ["Our DFT code, r²SCAN+U single point with density of states (36 atoms, 5×5×5 k-mesh, 900-point k-mesh for the density of states, spin-polarised): 5.8 min on 16 vCPUs (AMD EPYC)."]}}